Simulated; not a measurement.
{"material": "amorphous MgTiO₃ on GaN", "family": "amorphous insulators on GaN and silicon carbide", "design": {"channel": "GaN", "host": "Mg", "guest": "Ti", "share": 0.5, "nitrogen": 0}, "what": "one periodic stack of amorphous MgTiO₃ and GaN(0001), with two interfaces", "formula": "Ga120Mg24Ti24H18N120O81", "method": "Quenched from the melt with the learned potential PET-MAD, and partly relaxed in r²SCAN with the channel's inner planes held. The barriers use this stack's line-up, HSE06 edges for the channel, and dielectric-dependent PBE0 edges for the vibrating glass. The channel is two mirrored halves, whose backs are capped with hydrogen and face each other across a gap.", "check_against_measurements": {"summary": "Barriers for holes were compared with 18 photoemission values from three groups, mostly of simple oxides on GaN. A change of insulator within one group's values was 0.63 eV off, against 1.03 eV for predicting no change, but among the metal oxides alone it was hardly better than predicting no change. Barriers for electrons failed the same check (1.6 eV off, no better than no change), and oxynitrides, the interface's own dipole and the other properties are unchecked.", "properties": {"barrier for holes": {"bar": "missed, with an error in a change of 0.63 eV, where 0.5 was allowed and predicting no change gives 1.03", "least_change_taken_as_resolved": "0.65 eV"}}, "failed": {"barrier for electrons": "an error in a change of 1.63 eV, against a bar of 0.50 and 1.60 for predicting no change"}}, "known_limit": "Against 12 measured cases on GaN and SiC, ten of this method's conduction edges were within about 0.8 eV, as often high as low. MgO's was about 3 eV too low, and that of an oxide of Al and Ti 1.5 eV too high. So a change in the barrier for electrons between insulators was no better than predicting none.", "caveats": ["By our own rule, a cell is partly crystallised if its cations' strongest Bragg peak is over half a perfect crystal's. Glassy ones have 0.15 to 0.4 of it, and some lie between.", "The hybrid's gaps of these glasses can miss those of real films by about 2 eV either way. Silica's is 9.9 eV against a measured 8.9 (Afanas'ev and Stesmans, 2000), and MgO's barriers on GaN are 2.3 eV for holes and 0.1 for electrons, against a measured 1.2 and 2.8 (Supardan and colleagues, 2019)."], "against_photoemission": "This very pair wasn't compared. In the check's MgO on GaN, the insulator's conduction edge over the channel's valence edge is 2.91 eV below one group's measured value, and the barrier for holes is 1.12 eV above one group's measured value. In the check's TiO₂ on GaN, the insulator's conduction edge over the channel's valence edge is 0.53 eV above one group's measured value, and the barrier for holes is 0.34 eV above one group's measured value. This design may miss by another amount.", "quench_ps": 14.1, "partly_crystallised": false, "strongest_bragg_peak_of_the_cations": 0.459, "barriers_ev": {"electrons": 1.16, "holes": 0.919}, "r2scan_gap_at_one_k_point_ev": 2.186, "largest_force_left_ev_angstrom": 0.074, "structure_from_learned_potential": {"lattice_angstrom": [[9.567, 5.524, 0.0], [-9.567, 5.524, 0.0], [0.0, 0.0, 45.956]], "sites_fractional": [["Ga", 0.9984, 0.4975, 0.609], ["Ga", 0.1694, 0.8348, 0.6101], ["Ga", 0.9987, 0.9994, 0.6107], ["Ga", 0.1643, 0.3296, 0.6098], ["Ga", 0.3333, 0.6662, 0.6117], ["Ga", 0.3333, 0.1664, 0.6105], ["Ga", 0.5004, 0.5004, 0.6085], ["Ga", 0.668, 0.8317, 0.6104], ["Ga", 0.4987, 0.9998, 0.612], ["Ga", 0.6655, 0.3329, 0.6116], ["Ga", 0.8306, 0.6649, 0.6106], ["Ga", 0.8328, 0.1641, 0.6094], ["N", 0.1666, 0.666, 0.5967], ["N", 0.3351, 0.0015, 0.5964], ["N", 0.1664, 0.164, 0.5964], ["N", 0.3316, 0.4989, 0.5966], ["N", 0.5006, 0.8338, 0.5976], ["N", 0.4997, 0.3327, 0.5966], ["N", 0.6665, 0.6666, 0.5956], ["N", 0.8322, 0.9975, 0.596], ["N", 0.6651, 0.1659, 0.5972], ["N", 0.8315, 0.4987, 0.5966], ["N", 0.9997, 0.8318, 0.5977], ["N", 0.999, 0.3313, 0.5957], ["Ga", 0.167, 0.6667, 0.5542], ["Ga", 0.3341, 0.0005, 0.5541], ["Ga", 0.1667, 0.1663, 0.554], ["Ga", 0.3328, 0.5002, 0.5541], ["Ga", 0.5001, 0.8338, 0.5547], ["Ga", 0.5002, 0.333, 0.554], ["Ga", 0.6669, 0.6671, 0.5536], ["Ga", 0.8331, 0.9995, 0.5538], ["Ga", 0.6662, 0.1666, 0.5545], ["Ga", 0.8327, 0.4996, 0.5541], ["Ga", 0.9999, 0.8332, 0.5545], ["Ga", 0.9999, 0.3329, 0.5536], ["N", 0.0, 0.5, 0.5401], ["N", 0.1667, 0.8333, 0.5401], ["N", 0.0, 0.0, 0.5401], ["N", 0.1667, 0.3333, 0.5401], ["N", 0.3333, 0.6667, 0.5401], ["N", 0.3333, 0.1667, 0.5401], ["N", 0.5, 0.5, 0.5401], ["N", 0.6667, 0.8333, 0.5401], ["N", 0.5, 0.0, 0.5401], ["N", 0.6667, 0.3333, 0.5401], ["N", 0.8333, 0.6667, 0.5401], ["N", 0.8333, 0.1667, 0.5401], ["Ga", 0.0, 0.5, 0.4975], ["Ga", 0.1667, 0.8333, 0.4975], ["Ga", 0.0, 0.0, 0.4975], ["Ga", 0.1667, 0.3333, 0.4975], ["Ga", 0.3333, 0.6667, 0.4975], ["Ga", 0.3333, 0.1667, 0.4975], ["Ga", 0.5, 0.5, 0.4975], ["Ga", 0.6667, 0.8333, 0.4975], ["Ga", 0.5, 0.0, 0.4975], ["Ga", 0.6667, 0.3333, 0.4975], ["Ga", 0.8333, 0.6667, 0.4975], ["Ga", 0.8333, 0.1667, 0.4975], ["N", 0.1667, 0.6667, 0.4836], ["N", 0.3333, 1.0, 0.4836], ["N", 0.1667, 0.1667, 0.4836], ["N", 0.3333, 0.5, 0.4836], ["N", 0.5, 0.8333, 0.4836], ["N", 0.5, 0.3333, 0.4836], ["N", 0.6667, 0.6667, 0.4836], ["N", 0.8333, 1.0, 0.4836], ["N", 0.6667, 0.1667, 0.4836], ["N", 0.8333, 0.5, 0.4836], ["N", 0.0, 0.8333, 0.4836], ["N", 1.0, 0.3333, 0.4836], ["Ga", 0.1667, 0.6667, 0.441], ["Ga", 0.3333, 1.0, 0.441], ["Ga", 0.1667, 0.1667, 0.441], ["Ga", 0.3333, 0.5, 0.441], ["Ga", 0.5, 0.8333, 0.441], ["Ga", 0.5, 0.3333, 0.441], ["Ga", 0.6667, 0.6667, 0.441], ["Ga", 0.8333, 1.0, 0.441], ["Ga", 0.6667, 0.1667, 0.441], ["Ga", 0.8333, 0.5, 0.441], ["Ga", 0.0, 0.8333, 0.441], ["Ga", 1.0, 0.3333, 0.441], ["N", 0.0, 0.5, 0.4271], ["N", 0.1667, 0.8333, 0.4271], ["N", 0.0, 0.0, 0.4271], ["N", 0.1667, 0.3333, 0.4271], ["N", 0.3333, 0.6667, 0.4271], ["N", 0.3333, 0.1667, 0.4271], ["N", 0.5, 0.5, 0.4271], ["N", 0.6667, 0.8333, 0.4271], ["N", 0.5, 0.0, 0.4271], ["N", 0.6667, 0.3333, 0.4271], ["N", 0.8333, 0.6667, 0.4271], ["N", 0.8333, 0.1667, 0.4271], ["Ga", 0.0, 0.5, 0.3845], ["Ga", 0.1667, 0.8333, 0.3845], ["Ga", 0.0, 0.0, 0.3845], ["Ga", 0.1667, 0.3333, 0.3845], ["Ga", 0.3333, 0.6667, 0.3845], ["Ga", 0.3333, 0.1667, 0.3845], ["Ga", 0.5, 0.5, 0.3845], ["Ga", 0.6667, 0.8333, 0.3845], ["Ga", 0.5, 0.0, 0.3845], ["Ga", 0.6667, 0.3333, 0.3845], ["Ga", 0.8333, 0.6667, 0.3845], ["Ga", 0.8333, 0.1667, 0.3845], ["N", 0.1667, 0.6667, 0.3705], ["N", 0.3333, 1.0, 0.3705], ["N", 0.1667, 0.1667, 0.3705], ["N", 0.3333, 0.5, 0.3705], ["N", 0.5, 0.8333, 0.3705], ["N", 0.5, 0.3333, 0.3705], ["N", 0.6667, 0.6667, 0.3705], ["N", 0.8333, 1.0, 0.3705], ["N", 0.6667, 0.1667, 0.3705], ["N", 0.8333, 0.5, 0.3705], ["N", 0.0, 0.8333, 0.3705], ["N", 1.0, 0.3333, 0.3705], ["H", 0.3333, 1.0, 0.3484], ["H", 0.1667, 0.1667, 0.3484], ["H", 0.3333, 0.5, 0.3484], ["H", 0.5, 0.8333, 0.3484], ["H", 0.6667, 0.6667, 0.3484], ["H", 0.6667, 0.1667, 0.3484], ["H", 0.8333, 0.5, 0.3484], ["H", 0.0, 0.8333, 0.3484], ["H", 1.0, 0.3333, 0.3484], ["Ga", 0.0014, 0.5029, 0.9994], ["Ga", 0.1668, 0.8346, 0.9996], ["Ga", 0.0012, 0.0038, 0.0005], ["Ga", 0.1648, 0.3348, 0.0001], ["Ga", 0.3334, 0.6701, 0.0008], ["Ga", 0.3305, 0.1712, 0.998], ["Ga", 0.501, 0.5045, 0.0005], ["Ga", 0.6636, 0.8346, 0.0014], ["Ga", 0.5017, 0.0036, 0.0012], ["Ga", 0.6671, 0.3354, 0.9987], ["Ga", 0.8335, 0.6704, 0.0], ["Ga", 0.8346, 0.1705, 0.0007], ["N", 0.1661, 0.6683, 0.0142], ["N", 0.333, 0.0047, 0.0126], ["N", 0.1665, 0.1699, 0.0143], ["N", 0.3322, 0.5018, 0.0139], ["N", 0.4982, 0.8359, 0.0152], ["N", 0.4998, 0.3347, 0.013], ["N", 0.668, 0.6695, 0.0148], ["N", 0.833, 0.0022, 0.0135], ["N", 0.6679, 0.171, 0.0142], ["N", 0.8334, 0.5026, 0.013], ["N", 0.0003, 0.8361, 0.0138], ["N", 0.0005, 0.337, 0.0145], ["Ga", 0.1665, 0.6666, 0.0564], ["Ga", 0.333, 0.0009, 0.0558], ["Ga", 0.1672, 0.1674, 0.0565], ["Ga", 0.3331, 0.5, 0.0564], ["Ga", 0.4995, 0.8333, 0.0571], ["Ga", 0.5, 0.333, 0.0558], ["Ga", 0.667, 0.6668, 0.0568], ["Ga", 0.8334, 0.0003, 0.0564], ["Ga", 0.6671, 0.1676, 0.0565], ["Ga", 0.8334, 0.5, 0.0559], ["Ga", 0.0001, 0.8335, 0.0563], ["Ga", 0.0004, 0.3341, 0.0566], ["N", 0.0, 0.5, 0.0704], ["N", 0.1667, 0.8333, 0.0704], ["N", 0.0, 0.0, 0.0704], ["N", 0.1667, 0.3333, 0.0704], ["N", 0.3333, 0.6667, 0.0704], ["N", 0.3333, 0.1667, 0.0704], ["N", 0.5, 0.5, 0.0704], ["N", 0.6667, 0.8333, 0.0704], ["N", 0.5, 0.0, 0.0704], ["N", 0.6667, 0.3333, 0.0704], ["N", 0.8333, 0.6667, 0.0704], ["N", 0.8333, 0.1667, 0.0704], ["Ga", 0.0, 0.5, 0.113], ["Ga", 0.1667, 0.8333, 0.113], ["Ga", 0.0, 0.0, 0.113], ["Ga", 0.1667, 0.3333, 0.113], ["Ga", 0.3333, 0.6667, 0.113], ["Ga", 0.3333, 0.1667, 0.113], ["Ga", 0.5, 0.5, 0.113], ["Ga", 0.6667, 0.8333, 0.113], ["Ga", 0.5, 0.0, 0.113], ["Ga", 0.6667, 0.3333, 0.113], ["Ga", 0.8333, 0.6667, 0.113], ["Ga", 0.8333, 0.1667, 0.113], ["N", 0.1667, 0.6667, 0.127], ["N", 0.3333, 1.0, 0.127], ["N", 0.1667, 0.1667, 0.127], ["N", 0.3333, 0.5, 0.127], ["N", 0.5, 0.8333, 0.127], ["N", 0.5, 0.3333, 0.127], ["N", 0.6667, 0.6667, 0.127], ["N", 0.8333, 1.0, 0.127], ["N", 0.6667, 0.1667, 0.127], ["N", 0.8333, 0.5, 0.127], ["N", 0.0, 0.8333, 0.127], ["N", 1.0, 0.3333, 0.127], ["Ga", 0.1667, 0.6667, 0.1695], ["Ga", 0.3333, 1.0, 0.1695], ["Ga", 0.1667, 0.1667, 0.1695], ["Ga", 0.3333, 0.5, 0.1695], ["Ga", 0.5, 0.8333, 0.1695], ["Ga", 0.5, 0.3333, 0.1695], ["Ga", 0.6667, 0.6667, 0.1695], ["Ga", 0.8333, 1.0, 0.1695], ["Ga", 0.6667, 0.1667, 0.1695], ["Ga", 0.8333, 0.5, 0.1695], ["Ga", 0.0, 0.8333, 0.1695], ["Ga", 1.0, 0.3333, 0.1695], ["N", 0.0, 0.5, 0.1835], ["N", 0.1667, 0.8333, 0.1835], ["N", 0.0, 0.0, 0.1835], ["N", 0.1667, 0.3333, 0.1835], ["N", 0.3333, 0.6667, 0.1835], ["N", 0.3333, 0.1667, 0.1835], ["N", 0.5, 0.5, 0.1835], ["N", 0.6667, 0.8333, 0.1835], ["N", 0.5, 0.0, 0.1835], ["N", 0.6667, 0.3333, 0.1835], ["N", 0.8333, 0.6667, 0.1835], ["N", 0.8333, 0.1667, 0.1835], ["Ga", 0.0, 0.5, 0.2261], ["Ga", 0.1667, 0.8333, 0.2261], ["Ga", 0.0, 0.0, 0.2261], ["Ga", 0.1667, 0.3333, 0.2261], ["Ga", 0.3333, 0.6667, 0.2261], ["Ga", 0.3333, 0.1667, 0.2261], ["Ga", 0.5, 0.5, 0.2261], ["Ga", 0.6667, 0.8333, 0.2261], ["Ga", 0.5, 0.0, 0.2261], ["Ga", 0.6667, 0.3333, 0.2261], ["Ga", 0.8333, 0.6667, 0.2261], ["Ga", 0.8333, 0.1667, 0.2261], ["N", 0.1667, 0.6667, 0.24], ["N", 0.3333, 1.0, 0.24], ["N", 0.1667, 0.1667, 0.24], ["N", 0.3333, 0.5, 0.24], ["N", 0.5, 0.8333, 0.24], ["N", 0.5, 0.3333, 0.24], ["N", 0.6667, 0.6667, 0.24], ["N", 0.8333, 1.0, 0.24], ["N", 0.6667, 0.1667, 0.24], ["N", 0.8333, 0.5, 0.24], ["N", 0.0, 0.8333, 0.24], ["N", 1.0, 0.3333, 0.24], ["H", 0.3333, 1.0, 0.2622], ["H", 0.1667, 0.1667, 0.2622], ["H", 0.3333, 0.5, 0.2622], ["H", 0.5, 0.8333, 0.2622], ["H", 0.6667, 0.6667, 0.2622], ["H", 0.6667, 0.1667, 0.2622], ["H", 0.8333, 0.5, 0.2622], ["H", 0.0, 0.8333, 0.2622], ["H", 1.0, 0.3333, 0.2622], ["O", 0.3363, 0.6651, 0.6517], ["Ti", 0.6613, 0.1677, 0.9333], ["O", 0.4918, 0.1777, 0.6964], ["Mg", 0.4675, 0.5044, 0.7282], ["O", 0.8474, 0.197, 0.9607], ["O", 0.3305, 0.8331, 0.6973], ["O", 0.849, 0.3218, 0.6947], ["O", 0.1224, 0.6043, 0.7429], ["Ti", 0.6137, 0.3139, 0.845], ["O", 0.6667, 0.1817, 0.7442], ["O", 0.0121, 0.6753, 0.9153], ["O", 0.1721, 0.9843, 0.6961], ["Mg", 0.1209, 0.4274, 0.7314], ["O", 0.0297, 0.2112, 0.9119], ["Ti", 0.6521, 0.6423, 0.6721], ["Ti", 0.3835, 0.0384, 0.8213], ["O", 0.0517, 0.5329, 0.7962], ["Ti", 0.9922, 0.3334, 0.6716], ["O", 0.8438, 0.8489, 0.7003], ["O", 0.8249, 0.6761, 0.9591], ["O", 0.1624, 0.5131, 0.9159], ["O", 0.0305, 0.7924, 0.748], ["O", 0.2047, 0.8458, 0.6498], ["O", 0.6345, 0.8101, 0.9619], ["O", 0.1484, 0.8108, 0.9601], ["Ti", 0.0277, 0.8776, 0.8019], ["O", 0.4715, 0.2352, 0.8154], ["Mg", 0.9964, 0.8399, 0.9351], ["O", 0.0044, 0.5018, 0.9586], ["O", 0.1494, 0.477, 0.6914], ["O", 0.3632, 0.5392, 0.8653], ["Mg", 0.5382, 0.7342, 0.7803], ["O", 0.6635, 0.3293, 0.958], ["O", 0.3173, 0.1939, 0.9579], ["O", 0.3127, 0.5305, 0.7488], ["O", 0.1487, 0.6239, 0.8587], ["O", 0.6454, 0.8533, 0.8133], ["Ti", 0.0083, 0.825, 0.7099], ["Mg", 0.7799, 0.6549, 0.8361], ["O", 0.0004, 0.0164, 0.79], ["Mg", 0.8317, 0.5075, 0.9338], ["O", 0.7869, 0.4674, 0.8399], ["O", 0.5311, 0.4064, 0.7577], ["Mg", 0.6648, 0.1614, 0.6738], ["O", 0.5306, 0.169, 0.913], ["Ti", 0.6623, 0.0013, 0.832], ["O", 0.6566, 0.3287, 0.652], ["Ti", 0.4857, 0.3138, 0.6764], ["O", 0.5026, 0.5065, 0.6496], ["Mg", 0.8233, 0.1758, 0.7271], ["Ti", 0.9892, 0.6094, 0.765], ["O", 0.9824, 0.1657, 0.6949], ["Ti", 0.8508, 0.0008, 0.676], ["O", 0.2197, 0.9484, 0.8009], ["Mg", 0.4859, 0.701, 0.8401], ["O", 0.3411, 0.8223, 0.9158], ["O", 0.514, 0.9966, 0.8064], ["Ti", 0.1854, 0.5087, 0.8752], ["Mg", 0.1659, 0.1637, 0.6744], ["O", 0.1318, 0.0163, 0.9107], ["O", 0.523, 0.3839, 0.8661], ["Ti", 0.2245, 0.5078, 0.7873], ["O", 0.8011, 0.8267, 0.9136], ["Mg", 0.4967, 0.3359, 0.9368], ["Ti", 0.9188, 0.122, 0.7806], ["Mg", 0.1341, 0.9784, 0.8679], ["O", 0.3347, 0.6783, 0.9603], ["Mg", 0.5952, 0.0189, 0.7663], ["O", 0.7967, 0.6426, 0.6502], ["O", 0.2443, 0.3696, 0.7992], ["Ti", 0.4956, 0.8435, 0.9385], ["Mg", 0.423, 0.3691, 0.7969], ["O", 0.6048, 0.5544, 0.807], ["Mg", 0.3255, 0.7235, 0.7336], ["O", 0.5275, 0.6972, 0.9139], ["O", 0.6419, 0.4879, 0.6958], ["O", 0.028, 0.3521, 0.8583], ["O", 0.9917, 0.0134, 0.6505], ["O", 0.3532, 0.3477, 0.6952], ["Mg", 0.4632, 0.9898, 0.8849], ["O", 0.1062, 0.1366, 0.8582], ["O", 0.6308, 0.9857, 0.9142], ["Ti", 0.9862, 0.174, 0.8714], ["O", 0.1531, 0.3325, 0.9596], ["Mg", 0.3216, 0.491, 0.6704], ["O", 0.6508, 0.685, 0.7528], ["O", 0.023, 0.013, 0.9603], ["O", 0.5072, 0.8346, 0.7493], ["O", 0.6923, 0.9933, 0.695], ["O", 0.3623, 0.3842, 0.9124], ["Ti", 0.1508, 0.1477, 0.936], ["Mg", 0.9759, 0.4885, 0.8362], ["Ti", 0.9839, 0.3307, 0.937], ["O", 0.5264, 0.6685, 0.6975], ["O", 0.1563, 0.323, 0.6499], ["O", 0.3181, 0.9929, 0.8578], ["O", 0.8345, 0.3226, 0.9163], ["Mg", 0.8297, 0.4994, 0.6738], ["O", 0.7839, 0.0131, 0.7552], ["Mg", 0.5072, 0.8299, 0.673], ["O", 0.8363, 0.1626, 0.6497], ["Ti", 0.4929, 0.5038, 0.8872], ["Ti", 0.3226, 0.9715, 0.677], ["O", 0.648, 0.5274, 0.9152], ["Ti", 0.6695, 0.6789, 0.9388], ["Ti", 0.6851, 0.8502, 0.8871], ["O", 0.809, 0.4977, 0.753], ["O", 0.6092, 0.1534, 0.8537], ["O", 0.8227, 0.1395, 0.8115], ["O", 0.6504, 0.6974, 0.8636], ["Mg", 0.674, 0.8464, 0.7273], ["O", 0.6768, 0.8223, 0.6512], ["O", 0.995, 0.6767, 0.6923], ["Ti", 0.6964, 0.574, 0.7727], ["O", 0.3364, 0.1687, 0.6514], ["O", 0.8834, 0.6846, 0.7935], ["Mg", 0.1608, 0.6598, 0.6726], ["O", 0.5047, 0.5166, 0.9607], ["Ti", 0.1623, 0.6907, 0.9332], ["Mg", 0.324, 0.5028, 0.941], ["O", 0.9819, 0.8407, 0.8397], ["O", 0.531, 0.0043, 0.9614], ["O", 0.9912, 0.4865, 0.6495], ["O", 0.3687, 0.6507, 0.8045], ["O", 0.9981, 0.2759, 0.7563], ["O", 0.5384, 0.8742, 0.8628], ["O", 0.4964, 0.0002, 0.653], ["Mg", 0.6349, 0.3276, 0.7358], ["O", 0.8057, 0.0155, 0.8656]]}, "structure_after_r2scan": {"lattice_angstrom": [[9.567, 5.524, 0.0], [-9.567, 5.524, 0.0], [0.0, 0.0, 45.956]], "sites_fractional": [["Ga", 0.9984, 0.4971, 0.6093], ["Ga", 0.1699, 0.8351, 0.6103], ["Ga", 0.9986, 0.9992, 0.6107], ["Ga", 0.1641, 0.3294, 0.61], ["Ga", 0.3328, 0.6656, 0.6117], ["Ga", 0.3331, 0.1668, 0.6102], ["Ga", 0.5006, 0.5006, 0.6092], ["Ga", 0.6678, 0.8317, 0.6106], ["Ga", 0.4984, 0.9995, 0.6119], ["Ga", 0.6651, 0.3325, 0.6115], ["Ga", 0.8304, 0.6649, 0.6105], ["Ga", 0.8325, 0.1638, 0.6095], ["N", 0.1664, 0.6658, 0.5969], ["N", 0.3352, 0.0018, 0.5964], ["N", 0.166, 0.1641, 0.5963], ["N", 0.3319, 0.4986, 0.5968], ["N", 0.5002, 0.8333, 0.5976], ["N", 0.5, 0.3333, 0.5966], ["N", 0.6661, 0.6665, 0.5958], ["N", 0.8322, 0.9975, 0.596], ["N", 0.6651, 0.1657, 0.5972], ["N", 0.8316, 0.4986, 0.5968], ["N", 0.9999, 0.8318, 0.5977], ["N", 0.9989, 0.331, 0.5959], ["Ga", 0.167, 0.6667, 0.5543], ["Ga", 0.3342, 0.0005, 0.5542], ["Ga", 0.1667, 0.1663, 0.5541], ["Ga", 0.333, 0.5001, 0.5543], ["Ga", 0.5001, 0.8336, 0.5548], ["Ga", 0.5002, 0.3333, 0.5541], ["Ga", 0.6667, 0.667, 0.5537], ["Ga", 0.8331, 0.9995, 0.5539], ["Ga", 0.6661, 0.1665, 0.5545], ["Ga", 0.8327, 0.4996, 0.5543], ["Ga", 0.0, 0.8332, 0.5546], ["Ga", 1.0, 0.333, 0.5538], ["N", 0.0, 0.5, 0.5401], ["N", 0.1667, 0.8333, 0.5401], ["N", 0.0, 0.0, 0.5401], ["N", 0.1667, 0.3333, 0.5401], ["N", 0.3333, 0.6667, 0.5401], ["N", 0.3333, 0.1667, 0.5401], ["N", 0.5, 0.5, 0.5401], ["N", 0.6667, 0.8333, 0.5401], ["N", 0.5, 0.0, 0.5401], ["N", 0.6667, 0.3333, 0.5401], ["N", 0.8333, 0.6667, 0.5401], ["N", 0.8333, 0.1667, 0.5401], ["Ga", 0.0, 0.5, 0.4975], ["Ga", 0.1667, 0.8333, 0.4975], ["Ga", 0.0, 0.0, 0.4975], ["Ga", 0.1667, 0.3333, 0.4975], ["Ga", 0.3333, 0.6667, 0.4975], ["Ga", 0.3333, 0.1667, 0.4975], ["Ga", 0.5, 0.5, 0.4975], ["Ga", 0.6667, 0.8333, 0.4975], ["Ga", 0.5, 0.0, 0.4975], ["Ga", 0.6667, 0.3333, 0.4975], ["Ga", 0.8333, 0.6667, 0.4975], ["Ga", 0.8333, 0.1667, 0.4975], ["N", 0.1667, 0.6667, 0.4836], ["N", 0.3333, 1.0, 0.4836], ["N", 0.1667, 0.1667, 0.4836], ["N", 0.3333, 0.5, 0.4836], ["N", 0.5, 0.8333, 0.4836], ["N", 0.5, 0.3333, 0.4836], ["N", 0.6667, 0.6667, 0.4836], ["N", 0.8333, 1.0, 0.4836], ["N", 0.6667, 0.1667, 0.4836], ["N", 0.8333, 0.5, 0.4836], ["N", 0.0, 0.8333, 0.4836], ["N", 1.0, 0.3333, 0.4836], ["Ga", 0.1667, 0.6667, 0.441], ["Ga", 0.3333, 1.0, 0.441], ["Ga", 0.1667, 0.1667, 0.441], ["Ga", 0.3333, 0.5, 0.441], ["Ga", 0.5, 0.8333, 0.441], ["Ga", 0.5, 0.3333, 0.441], ["Ga", 0.6667, 0.6667, 0.441], ["Ga", 0.8333, 1.0, 0.441], ["Ga", 0.6667, 0.1667, 0.441], ["Ga", 0.8333, 0.5, 0.441], ["Ga", 0.0, 0.8333, 0.441], ["Ga", 1.0, 0.3333, 0.441], ["N", 0.0, 0.5, 0.4271], ["N", 0.1667, 0.8333, 0.4271], ["N", 0.0, 0.0, 0.4271], ["N", 0.1667, 0.3333, 0.4271], ["N", 0.3333, 0.6667, 0.4271], ["N", 0.3333, 0.1667, 0.4271], ["N", 0.5, 0.5, 0.4271], ["N", 0.6667, 0.8333, 0.4271], ["N", 0.5, 0.0, 0.4271], ["N", 0.6667, 0.3333, 0.4271], ["N", 0.8333, 0.6667, 0.4271], ["N", 0.8333, 0.1667, 0.4271], ["Ga", 0.0, 0.5, 0.3845], ["Ga", 0.1667, 0.8333, 0.3845], ["Ga", 0.0, 0.0, 0.3845], ["Ga", 0.1667, 0.3333, 0.3845], ["Ga", 0.3333, 0.6667, 0.3845], ["Ga", 0.3333, 0.1667, 0.3845], ["Ga", 0.5, 0.5, 0.3845], ["Ga", 0.6667, 0.8333, 0.3845], ["Ga", 0.5, 0.0, 0.3845], ["Ga", 0.6667, 0.3333, 0.3845], ["Ga", 0.8333, 0.6667, 0.3845], ["Ga", 0.8333, 0.1667, 0.3845], ["N", 0.1667, 0.6667, 0.3705], ["N", 0.3333, 1.0, 0.3705], ["N", 0.1667, 0.1667, 0.3705], ["N", 0.3333, 0.5, 0.3705], ["N", 0.5, 0.8333, 0.3705], ["N", 0.5, 0.3333, 0.3705], ["N", 0.6667, 0.6667, 0.3705], ["N", 0.8333, 1.0, 0.3705], ["N", 0.6667, 0.1667, 0.3705], ["N", 0.8333, 0.5, 0.3705], ["N", 0.0, 0.8333, 0.3705], ["N", 1.0, 0.3333, 0.3705], ["H", 0.3333, 1.0, 0.3484], ["H", 0.1667, 0.1667, 0.3484], ["H", 0.3333, 0.5, 0.3484], ["H", 0.5, 0.8333, 0.3484], ["H", 0.6667, 0.6667, 0.3484], ["H", 0.6667, 0.1667, 0.3484], ["H", 0.8333, 0.5, 0.3484], ["H", 0.0, 0.8333, 0.3484], ["H", 1.0, 0.3333, 0.3484], ["Ga", 0.0026, 0.5012, 0.9994], ["Ga", 0.1673, 0.8325, 0.9996], ["Ga", 0.002, 0.0022, 0.0006], ["Ga", 0.1655, 0.3332, 1.0], ["Ga", 0.334, 0.6684, 0.0006], ["Ga", 0.3313, 0.1697, 0.9982], ["Ga", 0.5018, 0.5028, 0.0005], ["Ga", 0.6641, 0.8327, 0.0015], ["Ga", 0.5029, 0.002, 0.001], ["Ga", 0.6679, 0.3335, 0.9987], ["Ga", 0.8342, 0.6688, 0.0002], ["Ga", 0.8354, 0.1691, 0.0006], ["N", 0.167, 0.6668, 0.0142], ["N", 0.334, 0.003, 0.0124], ["N", 0.1673, 0.1686, 0.0143], ["N", 0.3331, 0.5005, 0.0138], ["N", 0.4987, 0.8343, 0.0151], ["N", 0.5008, 0.3334, 0.013], ["N", 0.6687, 0.6679, 0.0148], ["N", 0.8337, 0.0008, 0.0134], ["N", 0.6689, 0.1694, 0.0142], ["N", 0.8347, 0.5011, 0.0129], ["N", 0.0013, 0.8347, 0.0138], ["N", 0.0012, 0.3355, 0.0144], ["Ga", 0.1665, 0.6665, 0.0564], ["Ga", 0.3332, 0.0007, 0.0557], ["Ga", 0.1673, 0.1673, 0.0564], ["Ga", 0.3331, 0.5, 0.0563], ["Ga", 0.4995, 0.8333, 0.057], ["Ga", 0.5001, 0.333, 0.0558], ["Ga", 0.667, 0.6666, 0.0568], ["Ga", 0.8336, 0.0003, 0.0563], ["Ga", 0.6671, 0.1675, 0.0565], ["Ga", 0.8335, 0.4999, 0.0559], ["Ga", 0.0001, 0.8334, 0.0563], ["Ga", 0.0006, 0.3341, 0.0565], ["N", 0.0, 0.5, 0.0704], ["N", 0.1667, 0.8333, 0.0704], ["N", 0.0, 0.0, 0.0704], ["N", 0.1667, 0.3333, 0.0704], ["N", 0.3333, 0.6667, 0.0704], ["N", 0.3333, 0.1667, 0.0704], ["N", 0.5, 0.5, 0.0704], ["N", 0.6667, 0.8333, 0.0704], ["N", 0.5, 0.0, 0.0704], ["N", 0.6667, 0.3333, 0.0704], ["N", 0.8333, 0.6667, 0.0704], ["N", 0.8333, 0.1667, 0.0704], ["Ga", 0.0, 0.5, 0.113], ["Ga", 0.1667, 0.8333, 0.113], ["Ga", 0.0, 0.0, 0.113], ["Ga", 0.1667, 0.3333, 0.113], ["Ga", 0.3333, 0.6667, 0.113], ["Ga", 0.3333, 0.1667, 0.113], ["Ga", 0.5, 0.5, 0.113], ["Ga", 0.6667, 0.8333, 0.113], ["Ga", 0.5, 0.0, 0.113], ["Ga", 0.6667, 0.3333, 0.113], ["Ga", 0.8333, 0.6667, 0.113], ["Ga", 0.8333, 0.1667, 0.113], ["N", 0.1667, 0.6667, 0.127], ["N", 0.3333, 1.0, 0.127], ["N", 0.1667, 0.1667, 0.127], ["N", 0.3333, 0.5, 0.127], ["N", 0.5, 0.8333, 0.127], ["N", 0.5, 0.3333, 0.127], ["N", 0.6667, 0.6667, 0.127], ["N", 0.8333, 1.0, 0.127], ["N", 0.6667, 0.1667, 0.127], ["N", 0.8333, 0.5, 0.127], ["N", 0.0, 0.8333, 0.127], ["N", 1.0, 0.3333, 0.127], ["Ga", 0.1667, 0.6667, 0.1695], ["Ga", 0.3333, 1.0, 0.1695], ["Ga", 0.1667, 0.1667, 0.1695], ["Ga", 0.3333, 0.5, 0.1695], ["Ga", 0.5, 0.8333, 0.1695], ["Ga", 0.5, 0.3333, 0.1695], ["Ga", 0.6667, 0.6667, 0.1695], ["Ga", 0.8333, 1.0, 0.1695], ["Ga", 0.6667, 0.1667, 0.1695], ["Ga", 0.8333, 0.5, 0.1695], ["Ga", 0.0, 0.8333, 0.1695], ["Ga", 1.0, 0.3333, 0.1695], ["N", 0.0, 0.5, 0.1835], ["N", 0.1667, 0.8333, 0.1835], ["N", 0.0, 0.0, 0.1835], ["N", 0.1667, 0.3333, 0.1835], ["N", 0.3333, 0.6667, 0.1835], ["N", 0.3333, 0.1667, 0.1835], ["N", 0.5, 0.5, 0.1835], ["N", 0.6667, 0.8333, 0.1835], ["N", 0.5, 0.0, 0.1835], ["N", 0.6667, 0.3333, 0.1835], ["N", 0.8333, 0.6667, 0.1835], ["N", 0.8333, 0.1667, 0.1835], ["Ga", 0.0, 0.5, 0.2261], ["Ga", 0.1667, 0.8333, 0.2261], ["Ga", 0.0, 0.0, 0.2261], ["Ga", 0.1667, 0.3333, 0.2261], ["Ga", 0.3333, 0.6667, 0.2261], ["Ga", 0.3333, 0.1667, 0.2261], ["Ga", 0.5, 0.5, 0.2261], ["Ga", 0.6667, 0.8333, 0.2261], ["Ga", 0.5, 0.0, 0.2261], ["Ga", 0.6667, 0.3333, 0.2261], ["Ga", 0.8333, 0.6667, 0.2261], ["Ga", 0.8333, 0.1667, 0.2261], ["N", 0.1667, 0.6667, 0.24], ["N", 0.3333, 1.0, 0.24], ["N", 0.1667, 0.1667, 0.24], ["N", 0.3333, 0.5, 0.24], ["N", 0.5, 0.8333, 0.24], ["N", 0.5, 0.3333, 0.24], ["N", 0.6667, 0.6667, 0.24], ["N", 0.8333, 1.0, 0.24], ["N", 0.6667, 0.1667, 0.24], ["N", 0.8333, 0.5, 0.24], ["N", 0.0, 0.8333, 0.24], ["N", 1.0, 0.3333, 0.24], ["H", 0.3333, 1.0, 0.2622], ["H", 0.1667, 0.1667, 0.2622], ["H", 0.3333, 0.5, 0.2622], ["H", 0.5, 0.8333, 0.2622], ["H", 0.6667, 0.6667, 0.2622], ["H", 0.6667, 0.1667, 0.2622], ["H", 0.8333, 0.5, 0.2622], ["H", 0.0, 0.8333, 0.2622], ["H", 1.0, 0.3333, 0.2622], ["O", 0.3347, 0.6627, 0.6518], ["Ti", 0.665, 0.163, 0.9334], ["O", 0.485, 0.1708, 0.6951], ["Mg", 0.4612, 0.5022, 0.729], ["O", 0.8501, 0.1943, 0.9606], ["O", 0.3302, 0.8321, 0.6972], ["O", 0.8481, 0.3197, 0.6948], ["O", 0.1146, 0.6102, 0.7398], ["Ti", 0.6225, 0.309, 0.8446], ["O", 0.6622, 0.182, 0.7431], ["O", 0.0134, 0.6703, 0.9154], ["O", 0.1707, 0.9833, 0.6956], ["Mg", 0.1087, 0.4286, 0.7326], ["O", 0.035, 0.2083, 0.9119], ["Ti", 0.6558, 0.6419, 0.6734], ["Ti", 0.3861, 0.0331, 0.821], ["O", 0.0641, 0.5309, 0.7942], ["Ti", 0.9931, 0.3309, 0.6723], ["O", 0.835, 0.8402, 0.6992], ["O", 0.8261, 0.6726, 0.9594], ["O", 0.1651, 0.5099, 0.9154], ["O", 0.0238, 0.7912, 0.7464], ["O", 0.2053, 0.8455, 0.6498], ["O", 0.6343, 0.8051, 0.9623], ["O", 0.1493, 0.8062, 0.9601], ["Ti", 0.0291, 0.8781, 0.8031], ["O", 0.4799, 0.2297, 0.815], ["Mg", 0.9973, 0.8355, 0.9354], ["O", 0.0078, 0.4979, 0.9585], ["O", 0.1479, 0.4728, 0.6921], ["O", 0.3703, 0.5351, 0.8653], ["Mg", 0.5473, 0.7498, 0.7807], ["O", 0.6664, 0.3266, 0.9581], ["O", 0.319, 0.1911, 0.9581], ["O", 0.3035, 0.5285, 0.7491], ["O", 0.1558, 0.6172, 0.8568], ["O", 0.6567, 0.8533, 0.8143], ["Ti", 0.0049, 0.8233, 0.7086], ["Mg", 0.7869, 0.6491, 0.837], ["O", 0.9966, 0.013, 0.7903], ["Mg", 0.8332, 0.5025, 0.934], ["O", 0.7962, 0.4608, 0.8392], ["O", 0.5333, 0.4105, 0.7579], ["Mg", 0.6631, 0.1602, 0.6735], ["O", 0.5342, 0.1657, 0.9134], ["Ti", 0.669, 0.0003, 0.8328], ["O", 0.6556, 0.3279, 0.6519], ["Ti", 0.4825, 0.312, 0.676], ["O", 0.5031, 0.5058, 0.6502], ["Mg", 0.817, 0.1693, 0.7267], ["Ti", 0.9914, 0.6124, 0.7646], ["O", 0.9799, 0.1619, 0.6945], ["Ti", 0.8466, 0.9979, 0.6752], ["O", 0.2207, 0.9469, 0.801], ["Mg", 0.4968, 0.6975, 0.8405], ["O", 0.3438, 0.819, 0.9158], ["O", 0.5155, 0.9892, 0.8066], ["Ti", 0.1918, 0.5045, 0.8747], ["Mg", 0.1631, 0.1618, 0.6745], ["O", 0.1337, 0.0109, 0.9111], ["O", 0.5319, 0.3789, 0.8659], ["Ti", 0.2358, 0.5054, 0.7885], ["O", 0.8035, 0.8234, 0.9146], ["Mg", 0.4988, 0.3301, 0.9368], ["Ti", 0.912, 0.1156, 0.7804], ["Mg", 0.1412, 0.9755, 0.8685], ["O", 0.3356, 0.6745, 0.9601], ["Mg", 0.5877, 0.0198, 0.7653], ["O", 0.7941, 0.6413, 0.65], ["O", 0.2542, 0.3652, 0.7994], ["Ti", 0.4973, 0.8392, 0.9385], ["Mg", 0.4327, 0.3662, 0.7976], ["O", 0.6152, 0.5475, 0.8083], ["Mg", 0.3206, 0.7212, 0.7332], ["O", 0.5304, 0.6941, 0.9141], ["O", 0.6438, 0.4862, 0.696], ["O", 0.0367, 0.3472, 0.8578], ["O", 0.99, 0.0119, 0.6504], ["O", 0.3539, 0.3472, 0.6956], ["Mg", 0.4709, 0.9878, 0.8849], ["O", 0.1125, 0.1323, 0.8582], ["O", 0.6342, 0.9828, 0.9144], ["Ti", 0.9923, 0.1694, 0.8716], ["O", 0.1557, 0.3305, 0.9595], ["Mg", 0.3223, 0.4903, 0.6707], ["O", 0.6501, 0.6877, 0.7543], ["O", 0.0246, 0.0096, 0.9605], ["O", 0.5006, 0.8338, 0.7491], ["O", 0.6913, 0.993, 0.6953], ["O", 0.3668, 0.3795, 0.9122], ["Ti", 0.1527, 0.143, 0.9362], ["Mg", 0.984, 0.479, 0.8342], ["Ti", 0.9876, 0.3282, 0.9368], ["O", 0.5248, 0.6667, 0.6979], ["O", 0.1557, 0.3225, 0.65], ["O", 0.3255, 0.9911, 0.8579], ["O", 0.8383, 0.3188, 0.9161], ["Mg", 0.8294, 0.4966, 0.6731], ["O", 0.7731, 0.0065, 0.7558], ["Mg", 0.505, 0.8285, 0.6724], ["O", 0.834, 0.1599, 0.6497], ["Ti", 0.4989, 0.4975, 0.887], ["Ti", 0.3229, 0.9715, 0.6775], ["O", 0.6507, 0.5237, 0.9153], ["Ti", 0.6702, 0.6747, 0.9393], ["Ti", 0.6896, 0.8462, 0.8875], ["O", 0.8094, 0.4988, 0.7538], ["O", 0.6175, 0.1491, 0.8541], ["O", 0.8257, 0.1417, 0.8121], ["O", 0.6567, 0.6925, 0.8643], ["Mg", 0.6669, 0.842, 0.7267], ["O", 0.6754, 0.8242, 0.6513], ["O", 0.9923, 0.6757, 0.6911], ["Ti", 0.6991, 0.5759, 0.7732], ["O", 0.3345, 0.1724, 0.6509], ["O", 0.8915, 0.687, 0.7938], ["Mg", 0.1592, 0.6592, 0.6723], ["O", 0.5064, 0.5131, 0.9606], ["Ti", 0.1644, 0.6867, 0.9331], ["Mg", 0.3267, 0.499, 0.9404], ["O", 0.9857, 0.8394, 0.8408], ["O", 0.5343, 0.0006, 0.9614], ["O", 0.9914, 0.4846, 0.6497], ["O", 0.3823, 0.6481, 0.805], ["O", 0.9895, 0.2664, 0.7556], ["O", 0.5444, 0.8701, 0.8633], ["O", 0.4966, 0.9988, 0.6528], ["Mg", 0.6373, 0.3331, 0.7356], ["O", 0.8112, 0.0119, 0.8661]]}, "definitions": "The barrier for holes is the channel's valence edge less the insulator's, and that for electrons is the insulator's conduction edge less the channel's. By our own rule, the glass's valence edge passes over one filled level for every 20 anions, which in oxides usually puts it 0.2 to 0.7 eV under the highest, and with nitrogen can put it further. Its conduction edge passes over up to as many empty levels that are spread over fewer than ten atoms.", "run_times": ["r²SCAN and HSE06 on the channel's crystal (4 atoms): 11 s on 16 vCPUs (Intel Xeon).", "melt, quench and vibrations of the glass with PET-MAD, 6 runs (115 atoms): 2,374 to 3,459 s each on 4 vCPUs (AMD EPYC).", "r²SCAN relaxation of the glass in the DFT code, 6 runs (115 atoms): 113 to 442 s each on 16 vCPUs (AMD EPYC, Intel Xeon).", "levels of the glass in the DFT code, once with HSE06 and twice with dielectric-dependent PBE0, 6 runs (115 atoms): 313 to 863 s each on 16 vCPUs (AMD EPYC, Intel Xeon).", "melt and quench of the insulator on the channel with PET-MAD, 10 runs (297 atoms): 1,488 to 5,029 s each on 16 vCPUs (AMD EPYC, Intel Xeon).", "r²SCAN relaxation of the stack in the DFT code, 10 runs (387 atoms): 340 to 1,315 s each on 16 vCPUs (AMD EPYC, Intel Xeon)."]}